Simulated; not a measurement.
{"formula": "Te2O3F2", "space_group": "P-1", "property": "point defect", "of": {"defect": "Sb on Te's site", "site": ["Te", "2i", 0.364, 0.0279, 0.7552]}, "method": {"name": "HSE06 supercell at one k-point, with the atoms held where r²SCAN+rVV10 left them after a search in PBEsol, and corrected for its size", "program": "VASP 6.6.1, with our DFT code for the band gap and the permittivities, and pydefect 0.10.1 for the correction", "known_error": "Twenty donors' levels were 0.13 eV from measured ones on average, but the eight deeper than 0.1 eV were 0.3 off and the worst 1.2."}, "notes": ["Only the nearest neighbours are listed, so longer bonds may be left out.", "The remaining notes are on the crystal's structure and ground state.", "The gap in r²SCAN+rVV10 is typically 20 to 30% too narrow, by our tests."], "caution": "Some of these results are doubtful; see the notes after them.", "structure": {"cell": {"a": 5.073, "b": 6.225, "c": 6.821, "alpha": 98.32, "beta": 110.6, "gamma": 92.58}, "sites": [["Te", "2i", 0.1189, 0.4026, 0.2151], ["Te", "2i", 0.364, 0.0279, 0.7552], ["O", "2i", 0.0104, 0.8726, 0.7044], ["O", "2i", 0.14, 0.6838, 0.0665], ["O", "2i", 0.3874, 0.1504, 0.0699], ["F", "2i", 0.1762, 0.4606, 0.708], ["F", "2i", 0.3897, 0.8019, 0.5224]], "relaxed_in": "r²SCAN+rVV10", "starting_structure": "a calculated one from the Materials Project"}, "values": {"host_band_gap_eV": 4.66, "stable_charges": [1, -1], "transition_levels": [{"charges": "+1/-1", "above_valence_band_eV": 1.7, "below_conduction_band_eV": 2.96}]}, "ground_state": {"method": "r²SCAN+rVV10", "program": "our DFT code", "energy_above_hull_meV_per_atom": 0, "magnetic_order": "none"}, "notes_on_the_results": {"notes": ["Charges from +1 to −1 were calculated, in a supercell of 70 atoms whose images lie 9.9 Å apart. There, at one mean-value k-point, away from Γ, VASP relaxed ten defect structures with PBEsol, and then, with r²SCAN+rVV10, the best at each charge that the defect held. A relaxation stops, often at its first step in the second functional, once it is predicted to gain under 4 meV more in the first or 8 meV in the second, and that gain is counted. One that runs out of steps may have up to 50 meV left. The size correction (after Kumagai and Oba) uses a static permittivity of 8 to 21 by axis. Of two sites it is on the one that is lowest at a charge of −1, by 0.05 eV in PBEsol. Its other charges were started only there, and on another site its levels may differ.", "VASP then ran HSE06 on four of the defect's structures and on the perfect cell, with the atoms held. Those are the states that were stable in r²SCAN or might become so, and the hybrid hasn't tested any other charge. The valence-band top is the perfect cell's highest level, moved by r²SCAN's step from its k-point to the true top, and the gap of 4.7 eV is HSE06's by our DFT code. These values leave out spin–orbit coupling, which narrows the ground state's gap by 0.06 eV.", "As the Fermi level rises through the gap, the defect's charge goes from +1 to −1. (+1/−1) lies 1.70 eV above the valence-band top and 2.96 eV below the conduction-band bottom. It takes more than one electron at once (negative U), and there the charge 0 lies 0.45 eV higher.", "Counting from the valence-band top, the study from r²SCAN+rVV10's energies, in the same gap, has (+1/−1) at 1.63 eV.", "At a charge of −1, it has 3 O at 1.99 to 2.31 Å and 1 F at 2.07 Å, where Te had 3 O at 1.89 to 2.13 Å and 1 F at 2.01 Å. At a charge of +1, it has 2 F at 1.94 to 1.97 Å and 4 O at 1.95 to 2.14 Å, where Te had 3 O at 1.89 to 2.13 Å and 1 F at 2.01 Å, and lies 0.5 Å off the site, and one F atom has moved 1.0 Å towards the defect's site.", "HSE06 often makes so wide a gap too narrow, by a few tenths of an eV or, in the widest, by over 2 eV, so levels may lie further from one edge or both than is given, and one just inside the true gap may be missed."]}, "run_times": {"this_property": ["Our DFT code, r²SCAN single point (14 atoms, 48 k-points): 10 s on 4 vCPUs (AMD EPYC).", "Our DFT code, r²SCAN single point (14 atoms, 210 k-points): 9 s on 16 vCPUs (AMD EPYC).", "Our DFT code, r²SCAN single point with band energies, 2 runs (14 atoms): 8 s (112 k-points, bands at 4 k-points) and 11 s (48 k-points, bands at 179 k-points) on 16 vCPUs (AMD EPYC).", "Our DFT code, r²SCAN single point with band energies, 2 runs (14 atoms, 48 k-points): 11 s (bands at 15 k-points) and 12 s (bands at 38 k-points) on 4 vCPUs (AMD EPYC).", "Our DFT code, HSE06 single point with band energies (14 atoms, 36 k-points, bands at 6 k-points): 83 s on 16 vCPUs (AMD EPYC).", "Our DFT code, r²SCAN DFPT Γ-point phonons, permittivity and Born charges with their ground state (14 atoms, 48 k-points, further k-points of its own for the field's response): 34 s on 16 vCPUs (AMD EPYC).", "pydefect, finite-size charge corrections, 18 runs: 2 to 4 s each on 4 vCPUs, summing to 48 s.", "Its runs, timed or not, include those on the perfect crystal, and the semilocal search for the defect's structures."]}}